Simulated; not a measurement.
{"formula": "Ba3MnSn2O9", "space_group": "P-3m1", "property": "surface energy and band edges", "of": {"face": "(0 0 0 1)", "terminations": ["BaO3, with Mn at 1.13 Å beneath it as cut", "Sn, with BaO3 at 1.21 Å beneath it as cut"]}, "method": {"name": "r²SCAN+U (U = 1.7 eV on Mn) on a slab, with HSE06 for the band edges that are marked so", "program": "dft", "known_error": "Magnets with a gap are untested, and on ten faces of other crystals ionisation energies were on average 0.8 eV too low in r²SCAN and 0.4 eV off in HSE06, and up to 1.7 and 1.1 too low. No slab in those tests had a U."}, "notes": ["The slab was started in the crystal's magnetic order, and no other was tried at the face.", "The band edges are the crystal's own, and leave out the face's states in the gap, which either side may hold.", "The moments are sizes, for each element's outermost atoms, however deep those lie. Each is within a sphere whose radius is about 0.4 of its atom's shortest bond, so a change in that bond at the face changes the value by that alone.", "The cut breaks 21.1 Ba–O (2.87 to 2.89 Å) and 10.5 Sn–O (2.08 Å) bonds per nm², for the two new faces together.", "The slab's two sides differ, so its energy and stress are their means, and any pair of numbers is in the order of the terminations.", "With a U, the d or f electrons at a face may have several states, and no other was sought.", "The slab is bare and stoichiometric. A learned potential (PET-OMat) chose its cut and starting positions, from which r²SCAN+U relaxed it, with its middle held. A reconstruction may have been missed.", "The values leave out spin–orbit coupling.", "The remaining notes are on the crystal's structure and ground state.", "In our tests on oxides, the gap in r²SCAN with a U missed measured ones by 0.5 eV on average, and was about as often too wide as too narrow.", "r²SCAN+U can choose the wrong magnetic order, or give one to a crystal that really has none."], "structure": {"cell": {"a": 5.736, "c": 7.024}, "sites": [["Ba", "1a", 0, 0, 0], ["Ba", "2d", "1/3", "2/3", 0.337], ["Mn", "1b", 0, 0, 0.5], ["Sn", "2d", "1/3", "2/3", 0.8272], ["O", "3e", 0.5, 0, 0], ["O", "6i", 0.1606, 0.8394, 0.6597]], "relaxed_in": "r²SCAN+U (U = 1.7 eV on Mn)", "starting_structure": "a calculated one from the Alexandria database", "slab": {"atoms": 90, "thickness_A": 21.1, "surface_cell": {"a": 5.74, "b": 9.94, "gamma": 90.0}}}, "values": {"mean_surface_energy_J_per_m2": 1.65, "ionisation_energy_eV": [5.09, 5.74], "electron_affinity_eV": [3.95, 4.6], "ionisation_energy_hse06_eV": [5.74, 6.47], "electron_affinity_hse06_eV": [3.61, 4.34], "filled_surface_states_above_valence_top_eV": 0.19, "empty_surface_states_below_conduction_bottom_eV": 0.27, "mean_tensile_surface_stress_averaged_over_directions_N_per_m": -0.4, "outer_atoms_move_out_from_slab_middle_A": [{"Ba": 0.09, "O": -0.02}, {"Sn": 0.0}], "moment_within_spheres_of_topmost_atoms_μB": [{"Mn": 2.62}, {"Mn": 2.69}], "their_moment_within_spheres_in_the_crystal_μB": [{"Mn": 2.69}, {"Mn": 2.69}]}, "ground_state": {"method": "r²SCAN+U", "program": "dft", "energy_above_hull_meV_per_atom": 49, "magnetic_order": "antiferromagnetic"}, "notes_on_the_results": {"notes": ["Another cut of this face gives 1.57 J/m²."]}, "run_times": {"this_property": ["The learned potential PET-OMat, first guess at the structure, which DFT may not use (30 atoms): 10 s on 4 vCPUs (Intel Xeon).", "The learned potential PET-OMat, screening and relaxations of candidate slabs, 4 runs: from 43 s (at most 96 atoms, 1 face) to 4.5 min (at most 200 atoms, 4 faces) on 16 vCPUs, summing to 8.6 min.", "r²SCAN+U single point, 22 runs (spin-polarised): from 11 s (30 atoms, 36 k-points) to 10 min (150 atoms, 12 k-points, cell with vacuum) on 16 vCPUs, summing to 54 min.", "r²SCAN+U single point (150 atoms, 30 k-points, spin-polarised, cell with vacuum): 18 min on 32 vCPUs (Intel Xeon).", "r²SCAN+U relaxation in a fixed cell, 8 runs (spin-polarised, cell with vacuum): from 97 s (60 atoms, 6 k-points, 5 steps) to 13 min (150 atoms, 6 k-points, 7 steps) on 16 vCPUs, summing to 36 min.", "r²SCAN+U single point with band energies, 4 runs (spin-polarised, cell with vacuum): from 7.9 min (90 atoms, 15 k-points, bands at 18 k-points) to 16 min (90 atoms, 20 k-points, bands at 29 k-points) on 16 vCPUs (Intel Xeon), summing to 46 min.", "r²SCAN+U single point with band energies (30 atoms, 18 k-points, bands at 1 k-point, spin-polarised): 38 s on 4 vCPUs (Intel Xeon).", "HSE06 single point with band energies (30 atoms, 18 k-points, bands at 4 k-points, spin-polarised): 83 s on 16 vCPUs (Intel Xeon).", "HSE06 single point, 4 runs (spin-polarised, cell with vacuum): from 10 min (60 atoms, 6 k-points) to 13 min (60 atoms, 9 k-points) on 16 vCPUs (Intel Xeon), summing to 47 min.", "Together these used 61 vCPU-hours.", "These runs were for 4 cuts of its faces together."]}}